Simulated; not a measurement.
{"formula": "Ag2Au5Al", "space_group": "Pbam", "property": "Bader charges", "method": {"name": "r²SCAN, with Bader's analysis of the density", "program": "our DFT code", "known_error": "In our tests on over 100 crystals, our DFT code's and VASP's mean charges of an element differed by 0.01 e in the median, and by about 0.3 e at most, in perchlorates, where our DFT code's match a calculation with all the electrons."}, "notes": ["Sites are numbered by element in the order of the structure's list, and are given only where an element's atoms differ by 0.05 e or more.", "A Bader charge is not an oxidation state: in a salt it's usually smaller, and in an alloy it also counts how the atoms share the space.", "Our own script averages the atoms' charges, and gives any maximum of the density on a bond between two like atoms of a non-metal or metalloid to those atoms.", "Electrons between the atoms, as in an electride, count as an atom's unless the density has a maximum there.", "The values leave out spin–orbit coupling."], "structure": {"cell": {"a": 5.638, "b": 11.279, "c": 4.325}, "sites": [["Ag", "4g", 0.1851, 0.1444, 0], ["Au", "2b", 0, 0, 0.5], ["Au", "4g", 0.1922, 0.4015, 0], ["Au", "4h", 0.0364, 0.7322, 0.5], ["Al", "2d", 0, 0.5, 0.5]], "relaxed_in": "r²SCAN", "starting_structure": "a calculated one from the Alexandria database"}, "values": {"mean_charges_e": {"Ag": 0.25, "Au": -0.48, "Al": 1.92}, "charges_of_unlike_sites_e": {"Au1": -0.46, "Au2": -0.58, "Au3": -0.4}, "mean_basin_volumes_Å3": {"Ag": 15.3, "Au": 20.0, "Al": 6.7}}, "ground_state": {"method": "r²SCAN", "program": "our DFT code", "energy_above_hull_meV_per_atom": 20, "magnetic_order": "none"}, "run_times": {"this_property": ["Our DFT code, r²SCAN single point with Bader charges (16 atoms, 336 k-points): 20 s on 16 vCPUs (AMD EPYC)."]}}